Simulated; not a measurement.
{"formula": "CaPd4AlSn2", "space_group": "R-3m", "property": "orbital make-up of the electronic states", "method": {"name": "r²SCAN, with Löwdin's projections of the states", "program": "our DFT code", "known_error": "In our tests on 61 crystals, our DFT code and VASP agreed within 0.05 eV on a centre and 1 point on a share nine times in ten, but another choice of orbitals often changes a share by 10 to 60% of itself, and typically moves a centre by 0.1 eV, or by 0.3 for an early metal's d and 0.7 for a metal's p."}, "notes": ["Our DFT code projects the states on free atoms' orbitals, made orthogonal by Löwdin's method, and our own script averages over energy, so counts and shares are approximate.", "A shell's centre is the mean energy of the middle 80% of its filled states, over all its element's atoms, and its marks are the means around their 10% and 90% points. Its count includes its share of the bonds, so a formally empty shell has one too.", "Energies are from the Fermi level, and states are counted down to −12 eV, or −17 for Al 3p, Sn 5s and Sn 5p. A shell may have gaps between its marks, so its centre is a mean and needn't be a level. Weight in a distant band can pull a mark far out, and the centre too.", "Densities of states are of both spins, and are converged to about 5%, except beside narrow peaks and in dips. Those at the Fermi level are averaged over about 0.1 eV, so beside a steep edge they take in its tail.", "The rest of the states lies in shells that aren't named, such as most elements' outer s, or in no orbital, as between the atoms. Most metals' empty p shells aren't projected on, so their neighbours' counts and shares take in part of that weight.", "The empty d shell of Ca is projected on for the shares, and not for the counts.", "The d shell of Ca is wide enough to take in part of the neighbours' states, so its weight at the Fermi level can be too high.", "These states are calculated without spin–orbit coupling, which would split Sn 5p."], "values": {"filled_shells": {"Pd 4d": {"electrons_per_atom": 9.4, "centre_eV": -3.48, "lower_mark_eV": -5.1, "upper_mark_eV": -2.0}, "Al 3p": {"electrons_per_atom": 2.0, "centre_eV": -4.4, "lower_mark_eV": -8.7, "upper_mark_eV": -0.9}, "Sn 5s": {"electrons_per_atom": 1.4, "centre_eV": -7.92, "lower_mark_eV": -9.5, "upper_mark_eV": -2.2}, "Sn 5p": {"electrons_per_atom": 2.9, "centre_eV": -3.31, "lower_mark_eV": -5.9, "upper_mark_eV": -0.5}}, "states_at_the_fermi_level_per_eV_per_atom": 0.38, "mean_states_per_eV_per_atom_in_ranges_from_the_fermi_level": {"−1.5 to 0 eV": 0.42, "−0.3 to 0 eV": 0.41, "0 to 0.3 eV": 0.35, "0 to 1.5 eV": 0.33}, "shares_at_the_fermi_level_percent": {"Sn 5p": 33, "Pd 4d": 30, "Ca 3d": 11, "Al 3p": 7, "Sn 5s": 5, "the rest": 14}, "states_at_the_fermi_level_per_eV_per_atom_of_its_element": {"Ca 3d": 0.34, "Pd 4d": 0.23, "Al 3p": 0.2, "Sn 5s": 0.074, "Sn 5p": 0.5}}, "structure": {"cell": {"a": 4.518, "c": 25.412}, "sites": [["Ca", "3a", 0, 0, 0], ["Pd", "6c", 0, 0, 0.1377], ["Pd", "6c", 0, 0, 0.4037], ["Al", "3b", 0, 0, 0.5], ["Sn", "6c", 0, 0, 0.2474]], "relaxed_in": "r²SCAN", "starting_structure": "a calculated one from the Alexandria database"}, "ground_state": {"method": "r²SCAN", "program": "our DFT code", "energy_above_hull_meV_per_atom": 66, "magnetic_order": "none"}, "notes_on_the_results": {"notes": ["Within 1.5 eV of the Fermi level the density of states, per eV and atom and averaged over about 0.1 eV, is highest (0.56) at −1.15 eV. Within 1.5 eV of the Fermi level it is lowest (0.22) at the upper end of that range."]}, "run_times": {"this_property": ["Our DFT code, r²SCAN single point with density of states, 2 runs (8 atoms, 9×9×9 k-mesh, 17×17×17 k-mesh for the density of states): 17 to 36 s each on 16 vCPUs.", "Of these, the runs added for the analysis of the shells (methods run: r²SCAN) used 4.5 vCPU-minutes.", "Of these, the runs added for the analysis of the Fermi level (methods run: r²SCAN) used 9.6 vCPU-minutes.", "A calculation may also rest on runs that weren't added for it."]}}